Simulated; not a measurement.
{"formula": "Tl3Ca2USe6", "space_group": "C2/m", "property": "lattice thermal conductivity", "of": {"temperature_K": 600}, "method": {"name": "the phonons' Boltzmann equation with three-phonon, four-phonon and isotope scattering but none by spins, and wave-like tunnelling between branches, on forces from r²SCAN+rVV10", "program": "The DFT code, phono3py 4.13 and FourPhonon 1.3, with our own scripts for the force constants", "known_error": "In our tests near 300 K, some in PBEsol, crystals that were too anharmonic for this method or had imaginary modes came out at 0.3 to 4 times the measured value."}, "notes": ["The crystal is taken as perfectly ordered, and any mixing of its elements on one kind of site, as in a solid solution, would usually lower the conductivity, and greatly if their masses differ widely.", "An element's sites are numbered in the order in which the structure lists them.", "Wavevectors q are in the reciprocal axes of the conventional cell. After ≡ comes the shortest equivalent one.", "The vibrations are calculated without spin–orbit coupling, which can shift them with such heavy atoms.", "The remaining notes are on the crystal's structure and ground state.", "A partly filled 5f shell has several states in r²SCAN, and a calculation can end in one that is up to 0.1 eV per atom above the lowest, with another gap and another ranking of the magnetic orders.", "The ground state's moments on uranium are the spins alone, without the orbital moments that spin–orbit coupling brings. The real moments on uranium, and their order, may be quite different, or they may vanish.", "r²SCAN puts the filled 5f levels of uranium too high and the empty ones too low, so the real gap may be much wider than r²SCAN's.", "r²SCAN+rVV10 can choose the wrong magnetic order, or give one to a crystal that really has none."], "caution": "Some of these results are doubtful; see the notes after them.", "values": {"conductivity_W_per_m_K": null}, "structure": {"cell": {"a": 7.263, "b": 12.533, "c": 7.982, "beta": 107.42}, "sites": [["Tl", "2a", 0, 0, 0], ["Tl", "4g", 0, 0.3295, 0], ["Ca", "4h", 0, 0.1659, 0.5], ["U", "2d", 0, 0.5, 0.5], ["Se", "4i", 0.2587, 0, 0.7132], ["Se", "8j", 0.2251, 0.3437, 0.7057]], "relaxed_in": "r²SCAN+rVV10", "starting_structure": "a calculated one from the Alexandria database"}, "ground_state": {"method": "r²SCAN+rVV10", "program": "dft", "energy_above_hull_meV_per_atom": 0, "magnetic_order": "antiferromagnetic"}, "notes_on_the_results": {"notes": ["The conductivity isn't settled, since at 600 K the calculated widths of its phonons are on average 8.5% of their frequencies, and we trust this perturbation theory only up to 8%. Without four-phonon scattering, whose calculated rates are unsure once they are so high, the mean width would be 5.3%. The fitted force constants give no imaginary phonon.", "The solution itself came to 0.46 W/(m K), as a mean over directions. That and the figures below may be far off, and count as no values. In our tests, crystals that were too anharmonic mostly came out at 0.4 to 0.9 times their measured conductivities, but CuI at 4 times. The force constants were fitted to the forces in 58 randomly displaced supercells, without the long-range forces of Born charges, which couldn't be calculated.", "By direction, the solution came to 0.50 W/(m K) along a, 0.50 along b and 0.41 along c, and its principal values are 0.39, 0.50 and 0.51. The lowest lies 9° from the normal to a and b.", "The forces are those of the antiferromagnetic state that was calculated, at 0 K. Its spins then have less symmetry than the crystal, so the fit averages the force constants over their domains, and misses the harmonic forces by 1.9%. Heat that the spins carry is left out, and so is their scattering of phonons. That scattering would lower the lattice's part, above all where the spins are disordered. In our test at 300 K, MnF₂, MnO and MnTe, and NiO and Fe₂O₃ with a U, came out at 0.7 to 1.4 times their measured conductivities, but Cr₂O₃ at 3.4 times.", "The heat capacity is 1.42 MJ/(m³ K). In displacements as large as classical thermal motion's, the cubic forces are 29% of the harmonic ones. The strongest bonds set that figure, which says little of a loosely held atom. Over all the modes, most of which carry little heat, the phonons' widths are on average 8.5% of their frequencies, and would be 5.3% without four-phonon scattering. Four-phonon collisions make 25% of the scattering of those that carry the heat.", "Half of the heat is carried by phonons below 22 cm⁻¹, and nine tenths below 99, in a spectrum that reaches 227. Half is carried by free paths of over 13 nm, in modes that hold 0.55% of the heat capacity. Half is carried by phonons that are faster than 1.5 km/s, and half by those that live longer than 7.6 ps. These medians follow whichever modes still carry the heat, so more scattering can raise them.", "By frequency, in steps of 20 cm⁻¹ from zero, the shares of the heat are 45, 30, 7, 3, 5, 2, 0, 1, 1 and 3%, with 2% above 200. By branch, counted from the lowest at each wavevector, the first 6 carry 37, 21, 15, 0, 1 and 0%, and the other 30 together 25%.", "These are the 8 modes with the largest shares of the heat on this mesh of 810 wavevectors, each with its number of equivalent wavevectors, its frequency, speed and lifetime, and their joint share: branch 3 at q = (1/9, 0, 0), ×2, 15 cm⁻¹, 2.8 km/s, 33 ps, 4.0%; branch 3 at q = (0, 1/5, 0), ×2, 16 cm⁻¹, 2.9 km/s, 21 ps, 3.0%; branch 1 at q = (0, 1/5, 1/9), ×4, 12 cm⁻¹, 1.7 km/s, 32 ps, 2.5%; branch 1 at q = (1/9, 1/5, 0), ×4, 11 cm⁻¹, 1.5 km/s, 40 ps, 2.5%; branch 3 at q = (0, 0, 1/9), ×2, 15 cm⁻¹, 3.1 km/s, 17 ps, 2.3%; branch 2 at q = (1/9, 0, −1/9), ×2, 9 cm⁻¹, 1.4 km/s, 69 ps, 2.1%; branch 1 at q = (1/9, 0, −1/9), ×2, 8 cm⁻¹, 1.3 km/s, 82 ps, 2.1%; branch 1 at q = (0, 1/5, 0), ×2, 7 cm⁻¹, 1.2 km/s, 73 ps, 1.9%. The modes nearest Γ also stand for the longer waves that the mesh misses, so their shares, and those of the lowest frequencies, depend on the mesh. The four-phonon rates are sampled at random, so the lifetime and share of a mode that is scattered mostly that way can be far off.", "It would be 31% higher without four-phonon scattering, the same with one isotope of each element, and the same by relaxation times. Tunnelling between modes gives 27% of it, or 0.13 W/(m K), which is left out of the shares of the heat above. Our own correction for the longest sound waves, which phono3py's mesh samples poorly, gives 10% of the conductivity. In grains of 100 nm, whose walls scatter every phonon, it is 0.40 W/(m K), or 87% as much. That includes 0.13 W/(m K) of tunnelling, which was calculated again with the walls' scattering added to the modes' widths. Of the heat in those grains, tunnelling aside, half is carried below 24 cm⁻¹ and nine tenths below 114, and the lowest three branches carry 68%. With tunnelling, the conductivity within such a grain is 0.44 W/(m K) along a, 0.43 along b and 0.35 along c. Tunnelling isn't calculated again for the mean values without four-phonon scattering and with one isotope of each element, but is held at 0.13 W/(m K).", "By the fitted force constants, the lowest optical mode at Γ is 35 cm⁻¹, moving the atoms mostly along c, with 96% of its kinetic energy on Tl (69% on Tl1 and 27% on Tl2); and the lowest mode of the waves that double the cell, at the zone-boundary point q = (1, 0, 0) ≡ (0, 1, 0), is 28 cm⁻¹, with 73% of its kinetic energy on Tl (53% on Tl1 and 20% on Tl2), 15% on Se and 10% on U. Under 40 cm⁻¹ the fit can be off by tens of cm⁻¹, and can hide a weak instability. A mode can be low because its atoms are heavy, so these shares needn't show which atom is held most loosely.", "At 600 K its phonons are strongly damped. Heat then also shifts their frequencies, which is left out, and can change the value by a third or more.", "A separate calculation of its harmonic spectrum, by frozen waves, found no imaginary mode at its own wavevectors."]}, "run_times": {"this_property": ["Drawing of randomly displaced supercells: 2 s on 4 vCPUs (AMD EPYC).", "r²SCAN+rVV10 single point, 62 runs (spin-polarised): from 57 s (120 atoms, 2 k-points) to 6.6 min (120 atoms, 2×2×2 k-mesh) on 16 vCPUs, summing to 2.8 h.", "PBEsol+U single point, 2 runs (24 atoms, 18 k-points, spin-polarised): 53 to 60 s each on 16 vCPUs (Intel Xeon).", "PBEsol+U single point, 2 runs (24 atoms, 12 k-points, spin-polarised, light settings): 20 to 27 s each on 4 vCPUs (AMD EPYC).", "PBEsol+U search for the lowest filling of the orbitals, 2 runs (24 atoms, 4 k-points, spin-polarised, light settings): 14 to 36 s each on 4 vCPUs.", "PBEsol+U relaxation, 3 runs (24 atoms, spin-polarised): from 5.9 min (32 k-points, 7 steps) to 44 min (160 k-points, 2 steps) on 16 vCPUs (Intel Xeon), summing to 73 min.", "PBEsol+U single point with band energies, 2 runs (24 atoms, 160 k-points, spin-polarised): 4.8 min (bands at 30 k-points) and 5.7 min (bands at 229 k-points) on 16 vCPUs.", "phono3py and FourPhonon, phonon Boltzmann transport with three-phonon scattering and randomly sampled four-phonon processes, after a fit of force constants to given forces (12 atoms, 810 three-phonon q-points): 6.7 min on 16 vCPUs (AMD EPYC).", "Together these used 70 vCPU-hours."]}}